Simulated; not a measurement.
{"formula": "KCuF3", "space_group": "I4/mcm", "property": "the optical frequencies, with the atoms that move in each", "method": {"name": "lattice dynamics at Γ, starting from the crystal as relaxed in r²SCAN0", "program": "our DFT code", "as_run": ["Our DFT code calculated the vibrations at Γ from displacements in r²SCAN0, for the relaxed crystal, in its magnetic order. The force constants come from a coarser k-mesh than usual, on which soft polar vibrations come out too soft."], "in_general": "The harmonic frequencies at the zone centre of the primitive cell are calculated in the ground state's own method and magnetic order, for a metal or an insulator. They leave out the longitudinal shift, anharmonicity and the rest of the zone, so they can't show that a crystal is stable. Against 15 or more crystals' measurements, r²SCAN's and HSE06's highest frequency was typically 2 or 3% off, more if soft. Our DFT code gives the force constants, or VASP the forces on displaced atoms, from which our own scripts take them. The scripts impose the crystal's symmetry and the acoustic sum rule, and find the modes."}, "notes": ["Our DFT code calculated the vibrations at Γ from displacements in r²SCAN0, for the relaxed crystal, in its magnetic order. The force constants come from a coarser k-mesh than usual, on which soft polar vibrations come out too soft."], "caution": "Some of these results are doubtful; see the notes after them.", "structure": {"cell": {"a": 5.804, "c": 7.801}, "sites": [["K", "4a", 0, 0, 0.25], ["Cu", "4d", 0, 0.5, 0], ["F", "4b", 0, 0.5, 0.25], ["F", "8h", 0.2284, 0.7284, 0]], "relaxed_in": "r²SCAN0", "starting_structure": "a measured one from the Crystallography Open Database"}, "values": {"lowest_optical_vibration_at_Γ_in_cm⁻¹": null, "highest_vibration_at_Γ_without_the_longitudinal_shift_in_cm⁻¹": null}, "notes_on_the_results": {"notes": ["This tool's values are printed only as calculated, and are too unsure to count as results. It has a soft vibration that may be polar, which may need a finer k-mesh than is used for a cell of this size.", "Optical vibrations at Γ in cm⁻¹, each with the element that has the largest share of its kinetic energy: 48 (×2, 99% F), 73 (100% F), 127 (×2, 73% K), 128 (×2, 98% K), 130 (75% K), 138 (100% K), 163 (×2, 71% F), 186 (92% F), 200 (×2, 58% Cu), 224 (100% F), 235 (100% F), 240 (69% F), 246 (×2, 64% F), 260 (×2, 100% F), 297 (92% Cu), 394 (100% F), 496 (85% F), 506 (×2, 70% F), 570 (100% F). In a polar crystal these are the transverse frequencies.", "Each element's frequency in cm⁻¹, if one of its atoms moved in every primitive cell, all in step, with the other atoms held, as a root mean square over sites and directions: K 122, Cu 258 and F 292. The root mean square of all the frequencies at Γ, with the three acoustic ones as zero, is 260 cm⁻¹."]}, "run_times": {"this_calculation": ["Our DFT code, r²SCAN0 finite-difference Γ-point phonons with their ground state (20 atoms, 3×3×3 k-mesh, spin-polarised): 19 min on 32 vCPUs (AMD EPYC)."]}}